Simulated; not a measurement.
{"formula": "AgBiSnTe3", "space_group": "P2_1/m", "property": "electric field gradients and quadrupole couplings", "method": {"name": "r²SCAN+rVV10", "program": "dft", "known_error": "In our tests on 74 crystals, 83 quadrupole couplings of various elements lay typically 10% from the measured ones, and within 25% four times in five, though small ones can be far off."}, "notes": ["The gradients are for atoms at rest. Vzz is the tensor's principal value of largest size. A coupling is the size of eQVzz/h, for the isotope's tabulated quadrupole moment Q (Stone, IAEA, INDC(NDS)-0833, 2021, and for Bi arXiv:2503.19488). A site's number counts its element's sites in the structure's order. The gradients are calculated with harder PAW data than usual, which can change the gradients at elements other than Bi by about a tenth.", "Spin–orbit coupling is left out, which can move the gradients at and beside Bi, Sn and Te. In our tests it moved some heavy elements' by next to nothing, and Bi's in Bi₂Se₃ by over half.", "The remaining notes are on the crystal's structure and ground state.", "The ground state's two gaps alone don't show whether spin–orbit coupling has inverted the bands.", "r²SCAN+rVV10 puts Cu's and Ag's filled d levels too high, so such a compound's gap is typically 0.6 to 1.1 eV too narrow, and can close.", "With spin–orbit coupling a gap in r²SCAN+rVV10 is usually too narrow, unless the bands are inverted, so it needn't be nearer the real one than the gap without."], "values": {"sites": {"Ag": {"Vzz_1e21_V_per_m2": -2.6, "asymmetry": 0.35}, "Bi": {"Vzz_1e21_V_per_m2": 3.75, "asymmetry": 0.35, "Vzz_axis": "towards a neighbouring Te", "isotope": "209Bi", "quadrupole_coupling_size_MHz": 38.3, "highest_NQR_line_MHz": 6.32}, "Sn": {"Vzz_1e21_V_per_m2": 6.9, "asymmetry": 0.23}, "Te1": {"Vzz_1e21_V_per_m2": -19.4, "asymmetry": 0.21}, "Te2": {"Vzz_1e21_V_per_m2": 9.89, "asymmetry": 0.08}, "Te3": {"Vzz_1e21_V_per_m2": -0.59, "asymmetry": 0.13}}}, "structure": {"cell": {"a": 8.696, "b": 4.34, "c": 9.998, "beta": 101.58}, "sites": [["Ag", "2e", 0.0698, 0.25, 0.0822], ["Bi", "2e", 0.6797, 0.25, 0.6425], ["Sn", "2e", 0.1999, 0.25, 0.7872], ["Te", "2e", 0.0738, 0.25, 0.3644], ["Te", "2e", 0.5838, 0.25, 0.3352], ["Te", "2e", 0.729, 0.25, 0.9814]], "relaxed_in": "r²SCAN+rVV10", "starting_structure": "a calculated one from the Alexandria database"}, "ground_state": {"method": "r²SCAN+rVV10", "program": "dft", "energy_above_hull_meV_per_atom": 58, "magnetic_order": "none"}, "notes_on_the_results": {"notes": ["By Löwdin's projections, Bi's p orbital along the axis of Vzz holds 0.86 electrons, and the two across it 0.87 each on average. These counts move charge from anions to cations, so they compare only between sites with like neighbours, and to about 0.03 electron. In our tests an imbalance of under 0.2 electron followed the gradient poorly."]}, "run_times": {"this_property": ["r²SCAN+rVV10 single point with electric field gradients (12 atoms, 100 k-points, 800 eV cutoff): 28 s on 16 vCPUs (AMD EPYC).", "r²SCAN+rVV10 single point (12 atoms, 100 k-points): 17 s on 16 vCPUs (AMD EPYC).", "Together these used 12 vCPU-minutes."]}}